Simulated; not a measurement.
{"formula": "SrAc2H8", "space_group": "Immm", "property": "band gap", "method": {"name": "HSE06, without phonons or spin–orbit coupling, but for the values that name the coupling", "program": "dft", "known_error": "In our tests on 150 semiconductors to which it gave 1 to 4 eV, HSE06 missed the measured gap by 0.3 eV on average, and was up to about 1 eV too narrow in ionic ones."}, "notes": ["HSE06's band edges were sought on its k-mesh, at points where the ground state's bands lie at or near their edges, and where its own levels pointed to a narrower gap. So a place that symmetry doesn't fix is usually taken from those bands, and is only rough.", "The change that spin–orbit coupling makes to the gap is from HSE06 made self-consistent with it.", "Coordinates of k are in the reciprocal axes of the conventional cell."], "values": {"band_gap_eV": 2.42, "gap_type": "indirect", "valence_top_at": "near k = (0, 0.22, 1)", "conduction_bottom_at": "near k = (0.4, 0, 1)", "least_direct_gap_eV": 3.54, "least_direct_gap_at": "near k = (0, 0.28, 1)", "band_gap_with_spin_orbit_eV": 2.41, "least_direct_gap_with_spin_orbit_eV": 3.52}, "structure": {"cell": {"a": 4.189, "b": 5.681, "c": 12.507}, "sites": [["Sr", "2a", 0, 0, 0], ["Ac", "4i", 0, 0, 0.3229], ["H", "4h", 0, 0.2257, 0.5], ["H", "4j", 0.5, 0, 0.1858], ["H", "8l", 0, 0.2664, 0.1528]], "relaxed_in": "r²SCAN", "starting_structure": "a calculated one from the Alexandria database"}, "ground_state": {"method": "r²SCAN", "program": "dft", "energy_above_hull_meV_per_atom": 0, "band_gap_eV": 2.02, "band_gap_with_spin_orbit_eV": 2.02, "magnetic_order": "none"}, "run_times": {"this_property": ["HSE06 single point with band energies, 2 runs (11 atoms): 9 s (32 k-points, bands at 3 k-points) and 15 s (72 k-points, bands at 5 k-points) on 16 vCPUs (AMD EPYC).", "HSE06+SOC single point with band energies (11 atoms, 32 k-points, bands at 3 k-points): 5.1 min on 32 vCPUs (AMD EPYC).", "Together these used 2.8 vCPU-hours."]}}